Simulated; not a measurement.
{"material": "amorphous SiO₂/largely crystalline HfO₂ with an oxide layer of 50% Al and 50% Po", "family": "dipole layers between amorphous silica and largely crystalline hafnia", "design": {"dopant": "Al", "codopant": "Po", "share": 50}, "added_cations_1e14_per_cm2": {"Al": 3.63, "Po": 3.63}, "method": "Learned potentials made this structure. NEP89 quenched the two films, and PET-MAD relaxed them, and then, with every mass set to 25 u, melted the middle of the stack at 5000 K, held it at 3200 K for 4.5 ps, cooled it to 1400 K in 9 ps and then to 100 K, and relaxed it. r²SCAN at 500 eV (PAW, Γ point, dipole correction) then relaxed it for up to 12 steps, towards 0.12 eV/Å. Atoms tagged 0 stayed where the potentials put them, and those tagged 2 moved as one body. The undoped stacks' and crystalline oxides' values were calculated beforehand in the DFT code, with the same PAW files. A threshold shift is the vacuum step of a blank, which is the same stack with a layer of HfO₂, less this stack's.", "check_against_measurements": "This method missed its check: for six elements, differences between mean shifts were 0.32 V off, where 0.25 was allowed and predicting no change gives 0.44. That supports a large change's direction, and not its size. The other quantities are unchecked. Measured with Al alone, in other stacks: +40 mV for each 10¹⁴/cm² (Suarez-Segovia et al., IEEE Electron Device Letters), and +0.12 V for 0.56 nm of its oxide (Zheng et al., IEEE Transactions on Electron Devices, 2022). No measured shift was compared for Po.", "limits": "There is no silicon channel, gate metal or fixed charge, and the layer was put at the interface by hand. The potentials have no explicit long-range electrostatics. PET-MAD's energies favour large dipoles more than r²SCAN's do, so it probably exaggerates differences between layers. The slab's free faces can set its gap. The melt's height is fixed by an assumed volume for each oxide, which the added thickness mostly repeats.", "note": "This is one small glass. Its step scatters from glass to glass by 0.6 to 1.2 V, depending on the layer, so only the mean of many is a prediction. A state's shares are as the DFT code divides it among the atoms, and another division would give other shares.", "zero_of_the_shifts": "The blank only adds HfO₂ to HfO₂, which should shift nothing, yet its vacuum step lies 0.26 ± 0.05 V from that of the stack with no layer, for an unknown cause. So the zero of these shifts is unsure by about that much, and those from the blank were mostly more negative than the measured ones.", "threshold_shift_of_all_cells_V": {"mean": -0.625, "standard_error": 0.078, "cells": 123, "mean_from_the_stack_with_no_layer": -0.358}, "r2SCAN": {"vacuum_step_hafnia_less_silica_eV": 0.199, "slab_gap_eV": 3.167, "highest_filled_state_shares": {"O": 0.96, "Si": 0.0, "Hf": 0.04, "Al": 0.0, "Po": 0.0}, "lowest_empty_state_shares": {"O": 0.51, "Si": 0.03, "Hf": 0.0, "Al": 0.01, "Po": 0.45}, "threshold_shift_V": -1.587, "largest_force_left_eV_per_angstrom": 0.113, "dopants": {"Al": {"effective_coordination_number": 3.93, "oxygen_bond_angstrom": 1.755, "share_of_its_oxygens_on_Si": 0.27, "share_of_its_oxygens_on_Hf": 0.47}, "Po": {"effective_coordination_number": 3.35, "oxygen_bond_angstrom": 2.035, "share_of_its_oxygens_on_Si": 0.38, "share_of_its_oxygens_on_Hf": 0.23}}, "Si_O_Si_bridges": 43, "oxygens_on_one_Si": 10, "O_O_bonds": 0}, "structure_from_the_learned_potentials": {"cell_angstrom": [10.5, 10.5, 29.0], "elements": "O O O Si O O Si Si O O O O O O Si O O Si Si O O O Si O O Si Si Si Si O O O Si Si O O O O O O O O O Si O Si O O O O O O Si Si Si O Si O Si O Si O O Si O Si Si O O O O O O O Hf O O O Hf O O O Hf O O O O Hf Hf Hf O Hf Hf Hf O Hf Hf O Hf O Hf Hf O O O Hf Hf O O O O O Hf O O O Hf O O O Hf Hf O Hf O Hf Hf O O O O O O O O O Hf O O O O O O O O O O Al O Po O O O O O O O Po Po O O Po Al Al Al O", "tags": "0010101110110011100001100000111101010111100011001100110001111111000011002121222112111212221121211121112122122111121222122221211111122211222212121111111111111111111111", "positions_angstrom": [[1.993, 1.491, 8.899], [4.124, 2.274, 7.502], [3.161, 3.483, 14.818], [9.264, 4.665, 5.978], [8.797, 8.918, 10.051], [5.684, 2.677, 5.471], [4.583, 9.964, 9.538], [2.55, 3.392, 11.159], [8.256, 0.886, 10.397], [8.797, 4.752, 7.533], [3.091, 9.905, 10.252], [0.505, 5.627, 9.452], [2.145, 7.383, 7.962], [10.11, 0.345, 8.655], [6.82, 5.467, 10.674], [9.736, 7.817, 12.199], [3.418, 3.536, 9.79], [0.971, 0.713, 7.892], [4.201, 2.12, 5.897], [4.209, 0.537, 5.534], [8.827, 8.846, 5.988], [2.593, 1.827, 11.589], [8.681, 10.299, 9.252], [0.707, 1.694, 6.609], [6.186, 9.282, 5.967], [2.077, 8.446, 6.73], [9.853, 7.606, 6.298], [4.667, 9.713, 6.355], [3.586, 0.611, 11.294], [4.409, 8.039, 12.686], [7.108, 4.523, 11.971], [6.68, 4.582, 9.309], [0.854, 7.152, 8.927], [8.516, 4.282, 12.774], [7.365, 2.613, 7.602], [5.5, 6.314, 11.044], [4.688, 10.034, 7.944], [1.806, 8.871, 12.618], [9.673, 4.926, 11.823], [1.005, 7.948, 10.315], [3.128, 9.287, 14.837], [10.065, 7.369, 7.924], [2.804, 2.816, 5.324], [7.881, 3.848, 8.519], [4.922, 0.889, 10.338], [6.881, 1.735, 15.181], [1.689, 9.894, 7.334], [1.978, 3.761, 7.6], [8.482, 4.912, 14.243], [8.07, 6.493, 10.443], [3.549, 8.567, 6.054], [7.71, 10.076, 7.991], [3.282, 9.115, 13.275], [10.274, 4.533, 10.361], [2.926, 2.761, 8.469], [8.186, 3.61, 5.305], [1.425, 3.113, 6.215], [5.424, 8.736, 10.164], [8.444, 7.883, 11.236], [9.461, 8.864, 15.331], [5.542, 7.872, 11.543], [7.72, 0.508, 14.612], [3.907, 0.016, 12.736], [0.872, 7.716, 11.954], [9.304, 6.249, 5.561], [7.235, 2.443, 5.979], [7.643, 9.903, 6.38], [7.726, 0.898, 5.689], [9.09, 3.6, 9.665], [8.954, 7.499, 17.719], [0.268, 4.088, 5.645], [0.856, 7.983, 5.746], [8.313, 4.697, 23.642], [1.722, 8.236, 19.77], [1.769, 2.944, 23.266], [1.021, 6.43, 18.089], [8.311, 1.198, 23.638], [0.297, 9.946, 21.881], [9.684, 8.195, 22.168], [1.565, 2.94, 17.762], [1.713, 9.563, 17.463], [0.295, 2.947, 21.879], [5.644, 8.436, 18.347], [8.957, 1.237, 20.153], [9.508, 4.779, 19.935], [3.02, 9.952, 21.683], [4.25, 8.222, 19.905], [1.77, 9.946, 23.269], [1.77, 6.444, 23.262], [7.02, 6.445, 23.27], [4.194, 4.678, 20.095], [2.736, 2.842, 19.488], [4.436, 8.197, 22.165], [2.878, 9.935, 19.558], [3.064, 8.197, 23.635], [8.305, 9.871, 19.62], [8.039, 6.384, 19.382], [9.574, 8.155, 20.031], [7.016, 2.945, 23.267], [4.126, 10.088, 17.846], [8.276, 3.115, 19.556], [0.238, 4.492, 18.051], [0.621, 1.196, 23.695], [9.733, 10.117, 18.21], [3.064, 4.695, 23.633], [9.683, 1.196, 22.167], [0.41, 1.211, 17.579], [5.872, 8.199, 23.695], [5.546, 2.944, 21.877], [6.641, 2.785, 18.474], [4.151, 2.957, 18.084], [2.739, 6.16, 15.009], [5.336, 1.311, 18.072], [3.022, 6.447, 21.679], [7.076, 8.144, 19.785], [5.548, 6.447, 21.88], [4.431, 1.195, 22.167], [0.623, 4.698, 23.692], [7.847, 2.821, 15.849], [8.271, 9.946, 21.684], [7.019, 9.946, 23.267], [9.682, 4.696, 22.168], [8.314, 8.196, 23.64], [5.443, 4.593, 18.475], [0.623, 8.193, 23.693], [2.609, 6.285, 19.574], [0.28, 8.311, 18.332], [5.249, 5.049, 16.013], [6.294, 6.469, 18.117], [6.559, 10.383, 18.833], [9.869, 0.007, 13.009], [8.27, 6.446, 21.684], [0.298, 6.445, 21.873], [5.872, 4.695, 23.692], [9.626, 2.656, 18.126], [1.606, 4.556, 19.753], [4.435, 4.695, 22.163], [5.87, 1.195, 23.693], [3.017, 2.941, 21.68], [3.062, 1.197, 23.643], [6.929, 4.772, 19.895], [8.268, 2.949, 21.683], [6.764, 8.862, 16.636], [5.55, 9.947, 21.874], [8.643, 4.966, 17.518], [8.828, 2.67, 12.852], [10.491, 0.961, 15.718], [8.84, 4.21, 15.879], [4.167, 7.814, 16.843], [4.908, 4.212, 14.106], [1.638, 1.024, 19.419], [4.17, 1.149, 20.011], [5.999, 2.52, 13.984], [0.127, 4.476, 15.954], [3.606, 5.622, 17.974], [7.072, 8.19, 12.09], [0.96, 3.5, 10.786], [9.865, 1.405, 11.648], [8.048, 7.585, 15.894], [5.724, 1.231, 16.186], [1.376, 6.325, 12.534], [1.582, 4.805, 14.084], [3.869, 6.17, 16.352], [3.208, 9.24, 16.525], [9.382, 0.044, 14.736], [3.049, 4.331, 12.338]]}, "structure_after_r2SCAN": {"cell_angstrom": [10.5, 10.5, 29.0], "elements": "O O O Si O O Si Si O O O O O O Si O O Si Si O O O Si O O Si Si Si Si O O O Si Si O O O O O O O O O Si O Si O O O O O O Si Si Si O Si O Si O Si O O Si O Si Si O O O O O O O Hf O O O Hf O O O Hf O O O O Hf Hf Hf O Hf Hf Hf O Hf Hf O Hf O Hf Hf O O O Hf Hf O O O O O Hf O O O Hf O O O Hf Hf O Hf O Hf Hf O O O O O O O O O Hf O O O O O O O O O O Al O Po O O O O O O O Po Po O O Po Al Al Al O", "tags": "0010101110110011100001100000111101010111100011001100110001111111000011002121222112111212221121211121112122122111121222122221211111122211222212121111111111111111111111", "positions_angstrom": [[1.993, 1.491, 8.899], [4.124, 2.274, 7.502], [3.132, 3.276, 14.68], [9.264, 4.665, 5.978], [8.799, 8.923, 10.04], [5.684, 2.677, 5.471], [4.578, 9.958, 9.535], [2.57, 3.402, 11.13], [8.25, 0.893, 10.379], [8.797, 4.752, 7.533], [3.08, 9.909, 10.229], [0.523, 5.606, 9.402], [2.145, 7.383, 7.962], [10.11, 0.345, 8.655], [6.833, 5.459, 10.663], [9.709, 7.79, 12.18], [3.446, 3.535, 9.768], [0.971, 0.713, 7.892], [4.201, 2.12, 5.897], [4.209, 0.537, 5.534], [8.827, 8.846, 5.988], [2.608, 1.835, 11.57], [8.675, 10.305, 9.249], [0.707, 1.694, 6.609], [6.186, 9.282, 5.967], [2.077, 8.446, 6.73], [9.853, 7.606, 6.298], [4.667, 9.713, 6.355], [3.579, 0.598, 11.288], [4.388, 8.0, 12.616], [7.142, 4.517, 11.954], [6.68, 4.572, 9.303], [0.854, 7.152, 8.927], [8.564, 4.262, 12.731], [7.365, 2.613, 7.602], [5.501, 6.286, 11.014], [4.688, 10.034, 7.944], [1.795, 8.837, 12.589], [9.683, 4.934, 11.759], [0.994, 7.905, 10.33], [3.172, 9.173, 14.789], [10.065, 7.369, 7.924], [2.804, 2.816, 5.324], [7.881, 3.848, 8.519], [4.925, 0.868, 10.345], [6.901, 1.571, 15.032], [1.689, 9.894, 7.334], [1.978, 3.761, 7.6], [8.579, 4.86, 14.208], [8.064, 6.496, 10.404], [3.549, 8.567, 6.054], [7.71, 10.076, 7.991], [3.272, 9.064, 13.232], [10.294, 4.52, 10.318], [2.926, 2.761, 8.469], [8.186, 3.61, 5.305], [1.425, 3.113, 6.215], [5.411, 8.71, 10.122], [8.433, 7.881, 11.214], [9.488, 8.678, 15.104], [5.534, 7.846, 11.501], [7.788, 0.385, 14.448], [3.878, -0.014, 12.72], [0.848, 7.662, 11.981], [9.304, 6.249, 5.561], [7.235, 2.443, 5.979], [7.643, 9.903, 6.38], [7.726, 0.898, 5.689], [9.108, 3.576, 9.635], [9.04, 7.283, 17.521], [0.268, 4.088, 5.645], [0.856, 7.983, 5.746], [8.411, 4.406, 23.52], [1.8, 7.974, 19.669], [1.867, 2.653, 23.144], [1.116, 6.159, 17.97], [8.409, 0.907, 23.516], [0.396, 9.654, 21.759], [9.782, 7.903, 22.045], [1.649, 2.676, 17.659], [1.796, 9.298, 17.368], [0.394, 2.655, 21.757], [5.739, 8.167, 18.23], [9.072, 0.952, 20.011], [9.615, 4.48, 19.806], [3.118, 9.661, 21.561], [4.328, 7.926, 19.761], [1.868, 9.654, 23.146], [1.868, 6.153, 23.14], [7.118, 6.154, 23.148], [4.294, 4.387, 19.976], [2.844, 2.572, 19.38], [4.534, 7.906, 22.043], [2.964, 9.67, 19.462], [3.162, 7.906, 23.512], [8.394, 9.589, 19.504], [8.149, 6.104, 19.226], [9.658, 7.851, 19.886], [7.115, 2.653, 23.145], [4.218, 9.834, 17.748], [8.368, 2.823, 19.453], [0.351, 4.227, 17.988], [0.719, 0.905, 23.572], [9.824, 9.838, 18.089], [3.162, 4.403, 23.511], [9.782, 0.904, 22.045], [0.472, 0.95, 17.487], [5.971, 7.908, 23.573], [5.644, 2.653, 21.755], [6.737, 2.513, 18.37], [4.246, 2.701, 17.957], [2.697, 5.989, 15.034], [5.436, 1.048, 17.963], [3.12, 6.156, 21.557], [7.173, 7.856, 19.633], [5.646, 6.156, 21.758], [4.529, 0.903, 22.045], [0.721, 4.407, 23.57], [7.832, 2.71, 15.671], [8.37, 9.654, 21.562], [7.117, 9.654, 23.145], [9.78, 4.404, 22.045], [8.412, 7.904, 23.518], [5.543, 4.325, 18.386], [0.721, 7.901, 23.571], [2.706, 6.041, 19.478], [0.373, 8.036, 18.219], [5.276, 4.844, 15.798], [6.391, 6.193, 17.952], [6.653, 10.115, 18.724], [9.95, -0.019, 12.878], [8.368, 6.154, 21.562], [0.396, 6.154, 21.751], [5.97, 4.404, 23.57], [9.688, 2.409, 17.97], [1.716, 4.291, 19.64], [4.533, 4.404, 22.041], [5.968, 0.904, 23.571], [3.115, 2.65, 21.558], [3.161, 0.906, 23.52], [7.036, 4.508, 19.771], [8.366, 2.658, 21.561], [6.817, 8.669, 16.506], [5.648, 9.655, 21.752], [8.758, 4.762, 17.431], [8.904, 2.657, 12.775], [10.547, 0.763, 15.614], [8.9, 4.032, 15.81], [4.256, 7.583, 16.709], [4.879, 3.984, 13.973], [1.73, 0.754, 19.306], [4.266, 0.88, 19.884], [5.979, 2.319, 13.838], [0.211, 4.24, 15.823], [3.714, 5.383, 17.878], [7.053, 8.174, 12.054], [0.978, 3.49, 10.753], [9.882, 1.389, 11.574], [8.102, 7.43, 15.743], [5.786, 1.026, 16.06], [1.308, 6.286, 12.612], [1.569, 4.664, 14.101], [3.939, 5.947, 16.272], [3.29, 9.005, 16.456], [9.436, -0.12, 14.611], [3.078, 4.354, 12.273]]}, "run_times": ["melt and quench of 2 cells with the learned potential PET-MAD, 64 runs (166 atoms): 2,505 to 5,119 s each on 4 vCPUs (AMD EPYC, Intel Xeon).", "r²SCAN relaxation, 127 runs (166 atoms): 404 to 3,787 s each on 16 vCPUs (AMD EPYC, Intel Xeon).", "HSE06 single point, 4 runs (166 atoms): 652 to 1,815 s each on 16 vCPUs (AMD EPYC, Intel Xeon)."]}